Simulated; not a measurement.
{"formula": "CoCl2", "space_group": "R-3m", "property": "the band gap as a Kohn–Sham gap plus an explicit derivative discontinuity", "method": {"name": "the GLLB-SC potential, starting from the crystal as relaxed in r²SCAN+U+rVV10 (U = 2.3 eV on Co)", "program": "GPAW 26.7.0", "run_in": "GLLB-SC", "in_general": "Kuisma and colleagues' potential (2010) models exact exchange, and jumps when an electron is added. It runs self-consistently on the ground state's structure, in any antiferromagnetic order, without spin–orbit coupling. Against measured gaps (Tran and Blaha's list, 2017), at measured cells, ours err by 0.35 eV without bias for 29 common s–p semiconductors. They average 0.8 eV too high for 19 wide-gap insulators, and 0.9 too low for four copper(I) compounds. GPAW gives the levels and the discontinuity, and our own scripts find the band edges. Any check in JDFTx uses pseudopotentials from an atomic solver of our own, since it can't read GPAW's files.", "caveats": ["GLLB-SC is erratic for antiferromagnets. In our tests Fe₂O₃'s gap lay 2.8 eV over the measured one, and those of MnO, Cr₂O₃, CoO and NiO 0.3 to 1.3 under."]}, "notes": ["GLLB-SC is erratic for antiferromagnets. In our tests Fe₂O₃'s gap lay 2.8 eV over the measured one, and those of MnO, Cr₂O₃, CoO and NiO 0.3 to 1.3 under. Where a second program found a gap too, that differed from GPAW's by up to 0.9 eV."], "structure": {"cell": {"a": 3.555, "c": 17.177}, "sites": [["Co", "3a", 0, 0, 0], ["Cl", "6c", 0, 0, 0.2559]], "relaxed_in": "r²SCAN+U+rVV10 (U = 2.3 eV on Co)", "starting_structure": "a measured one from the Crystallography Open Database"}, "values": {"band_gap_in_GLLB-SC_in_eV": 2.51, "excess_of_the_least_direct_gap_over_the_band_gap_in_GLLB-SC_in_eV": 0.04}, "notes_on_the_results": {"notes": ["Band gap in GLLB-SC, by GPAW, on the structure and in the magnetic order that r²SCAN+U+rVV10 gave: 2.51 eV, indirect. The least direct gap is 2.56 eV. That is in the zone of the magnetic cell, which is twice as large as the crystal's primitive cell and folds its bands. It began from free atoms with the ground state's moments, so a shell that has a choice of orbitals may have filled others than the ground state's.", "The Kohn–Sham levels lie 1.92 eV apart, and the derivative discontinuity raises the empty ones by 0.59 eV.", "Band gap in r²SCAN+U+rVV10 itself, by our DFT code in the ground state: 3.16 eV, indirect.", "Moments within atomic spheres in GLLB-SC: Co 2.71 μB (r²SCAN+U+rVV10 has 2.67)."], "on_the_method": {"caveats": ["The least direct gap is 2.56 eV. That is in the zone of the magnetic cell, which is twice as large as the crystal's primitive cell and folds its bands. It began from free atoms with the ground state's moments, so a shell that has a choice of orbitals may have filled others than the ground state's."]}}, "run_times": {"this_calculation": ["GPAW, GLLB-SC ground state and band-edge search (6 atoms, 100 k-points, spin-polarised): 9.5 min on 32 vCPUs (AMD EPYC)."]}}